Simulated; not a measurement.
{"formula": "Ti2ZnN", "space_group": "P6_3/mmc", "property": "phonon-limited electrical resistivity", "method": {"name": "Harmonic phonons and their coupling to the electrons by linear response in r²SCAN, without spin–orbit coupling, and then the Boltzmann equation, whose result our own script scales to the converged plasma energy", "program": "dft", "known_error": "In our tests it gave 0.35 to 1.6 times the measured resistivities of 37 compounds, and typically 0.85 times."}, "notes": ["The mesh of phonons stands for a supercell 12 Å wide. The electrons' smearing of 0.4 eV, with which the phonons were calculated, can hide a weak charge-density wave.", "The resistivity that is given without an axis is the inverse of the conductivity's mean over directions, the mean free path is a mean too, and the plasma energy a root mean square.", "In our tests on 20 superconductors, λ in r²SCAN was typically 1.5 times the value inferred from experiment."], "structure": {"cell": {"a": 3.005, "c": 13.302}, "sites": [["Ti", "4f", "1/3", "2/3", 0.5846], ["Zn", "2c", "1/3", "2/3", 0.25], ["N", "2a", 0, 0, 0]], "relaxed_in": "r²SCAN", "starting_structure": "a calculated one from the Open Quantum Materials Database"}, "values": {"resistivity_300K_microohm_cm": 34, "resistivity_by_axis_300K_microohm_cm": {"a": 28, "c": 62}, "resistivity_rise_300K_percent_per_K": 0.38, "resistivity_77K_microohm_cm": 5.3, "resistivity_of_8nm_wire_along_best_of_three_axes_300K_microohm_cm": 41, "current_weighted_mean_free_path_300K_nm": 5.3, "drude_lifetime_300K_fs": 11, "electronic_thermal_conductivity_by_wiedemann_franz_300K_W_per_m_K": 21, "plasma_energy_eV": 3.7, "root_mean_square_fermi_speed_1e6_m_per_s": 0.38, "states_of_both_spins_at_fermi_level_per_eV_per_atom": 0.46, "electron_phonon_coupling_lambda": 0.46, "transport_electron_phonon_coupling": 0.52, "phonon_energy_below_which_half_of_the_transport_coupling_lies_meV": 12}, "ground_state": {"method": "r²SCAN", "program": "dft", "energy_above_hull_meV_per_atom": 39, "magnetic_order": "none"}, "notes_on_the_results": {"notes": ["In μΩ cm, the resistivity is 1207 times the transport coupling, λ_tr, over the square of the plasma energy in eV, times 0.92 for how fully 300 K excites the phonons, and times 0.80 for the rest: the current favours the states that scatter least, and the bands change within kT of the Fermi level. The rise with temperature and the value at 77 K are by Ziman's formula, which at 77 K lay 10 to 80% above the full Boltzmann equation in our tests.", "The wire is a square one along the best of three directions at right angles, whose walls scatter every electron diffusely.", "The mean free path isn't scaled to the converged plasma energy, and its convergence with the mesh for the Fermi surface wasn't checked. With an eighth of the points on the mesh for the Fermi surface, the resistivity comes out 1% lower, and changes by up to 3% along single directions, and the wire's differs by 2%. The full mesh's density of states is within 3% of the converged one. The phonons' own mesh wasn't refined. The phonons were calculated directly at only some of the wavevectors that would double the primitive cell, so an instability there could be missed. They are only interpolated at q = (0, 0, 0.5) and q = (0.5, 0, 0.5) in the reciprocal axes of the cell that is given.", "The remaining notes are on the crystal's structure and ground state.", "The crystal lies 39 meV per atom above another structure of this formula, one from the Materials Project in space group Cmcm."]}, "run_times": {"this_property": ["r²SCAN single point, 2 runs (8 atoms): 4 s (128 k-points) and 13 s (1,024 k-points) on 4 vCPUs (AMD EPYC).", "r²SCAN relaxation (8 atoms, 432 k-points, 4 steps): 21 s on 4 vCPUs (AMD EPYC).", "r²SCAN DFPT electron–phonon coupling with its ground state, Boltzmann resistivity and Eliashberg equations (8 atoms, 432 k-points, 16-point q-mesh, 8,192-point fine k- and q-mesh): 16 min on 60 vCPUs (AMD EPYC).", "Together these used 16 vCPU-hours."]}}